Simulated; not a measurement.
{"formula": "CaAgAu2", "space_group": "Cmcm", "property": "electric field gradients and quadrupole couplings", "method": {"name": "r²SCAN", "program": "dft", "known_error": "These runs use's own PAW data, which differ from the ground state's."}, "notes": ["The gradients are for atoms at rest. Vzz is the tensor's principal value of largest size. A coupling is the size of eQVzz/h, for the isotope's tabulated quadrupole moment Q (Stone, IAEA, INDC(NDS)-0833, 2021).", "Spin–orbit coupling is left out, which can move the gradients at and beside Au. In our tests it moved some heavy elements' by next to nothing, and Bi's in Bi₂Se₃ by over half."], "caution": "Some of these results are doubtful; see the notes after them.", "values": {"sites": {"Ca": {"Vzz_1e21_V_per_m2": -0.54, "asymmetry": 0.16, "isotope": "43Ca", "quadrupole_coupling_size_MHz": 0.528, "highest_NQR_line_MHz": 0.113}, "Ag": {"Vzz_1e21_V_per_m2": 3.47, "asymmetry": 0.46}, "Au": {"Vzz_1e21_V_per_m2": 8.97, "asymmetry": 0.04, "Vzz_axis": "along b", "isotope": "197Au", "quadrupole_coupling_size_MHz": 119, "highest_NQR_line_MHz": 59.3}}}, "structure": {"cell": {"a": 6.794, "b": 7.477, "c": 6.376}, "sites": [["Ca", "4c", 0, 0.2152, 0.25], ["Ag", "4c", 0, 0.7805, 0.25], ["Au", "8e", 0.2871, 0, 0]], "relaxed_in": "r²SCAN", "starting_structure": "a calculated one from the Alexandria database"}, "ground_state": {"method": "r²SCAN", "program": "dft", "energy_above_hull_meV_per_atom": 61, "magnetic_order": "none"}, "notes_on_the_results": {"notes": ["Among the atoms of Au, Vzz lies along 2 different directions.", "By Löwdin's projections in the DFT code, Au's d orbitals hold 9.75 electrons, and dxy + dx²−y² − (dxz + dyz)/2 − dz² is 0.00, with z along the axis of Vzz. These counts move charge from anions to cations, so they compare only between sites with like neighbours, and to about 0.03 electron. A positive imbalance makes Vzz more positive, but uneven p orbitals, which aren't counted, often outweigh it.", "The gradient at Au is less sure than the known error says. Those of linear gold(I) were 11 to 38% too small, and those of square-planar gold(III) up to 1.9 mm/s off, most of all where the measured one is near zero.", "At Ca and Ag, a coarser mesh of k-points may change the gradient by up to a quarter, or by 0.04 × 10²¹ V/m² where it is small."]}, "run_times": {"this_property": ["r²SCAN single point with electric field gradients (8 atoms, 2,560 k-points): 2.8 min on 4 vCPUs (Intel Xeon).", "r²SCAN single point with electric field gradients on a coarser k-mesh as a check (8 atoms, 1,200 k-points): 85 s on 4 vCPUs (Intel Xeon).", "r²SCAN single point (8 atoms, 600 k-points): 50 s on 4 vCPUs (Intel Xeon).", "Together these used 20 vCPU-minutes."]}}